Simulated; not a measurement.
{"formula": "CaZn5", "space_group": "P6/mmm", "property": "plasma frequency and Fermi velocity", "method": {"name": "r²SCAN", "program": "The DFT code and BoltzTraP2 26.3.1", "known_error": "In our tests on 28 metals, its plasma frequencies missed the measured ones by 13% in the median and were mostly too high, most of all in the magnets Fe and FeSn, at 1.7 and 2.6 times the measured."}, "notes": ["BoltzTraP2 interpolated the bands from 396 irreducible k-points. The sums over the Fermi surface are at 300 K, without spin–orbit coupling. The plasma frequency is Drude's, unscreened. All electrons are taken to have one mean free path λ, which isn't calculated. Correlations that make electrons heavier are left out."], "values": {"plasma_frequency_eV": 6.19, "rms_fermi_velocity_1e5_m_per_s": 9.06, "resistivity_times_mean_free_path_1e-16_ohm_m2": 12.3, "lowest_plasma_frequency_eV": 5.88, "highest_plasma_frequency_eV": 6.77, "resistivity_times_mean_free_path_along_best_axis_1e-16_ohm_m2": 11.2, "resistivity_times_mean_free_path_along_worst_axis_1e-16_ohm_m2": 12.9}, "structure": {"cell": {"a": 5.317, "c": 4.169}, "sites": [["Ca", "1a", 0, 0, 0], ["Zn", "2c", "1/3", "2/3", 0], ["Zn", "3g", 0.5, 0, 0.5]], "relaxed_in": "r²SCAN", "starting_structure": "a calculated one from the Materials Project"}, "ground_state": {"method": "r²SCAN", "program": "dft", "energy_above_hull_meV_per_atom": 0, "magnetic_order": "none"}, "notes_on_the_results": {"notes": ["The plasma frequency is 5.88 eV in the ab plane and 6.77 along c, with a root mean square of 6.19.", "The resistivity times λ is 12.9 × 10⁻¹⁶ Ω m² in the ab plane and 11.2 along c, with a harmonic mean of 12.3."]}, "run_times": {"this_property": ["r²SCAN single point with band energies, 4 runs (6 atoms, 640 k-points): from 8 s (bands at 72 k-points) to 18 s (bands at 320 k-points) on 4 vCPUs (AMD EPYC), summing to 56 s.", "r²SCAN single point with band energies (6 atoms, 640 k-points, bands at 396 k-points): 6 s on 16 vCPUs (AMD EPYC).", "BoltzTraP2, band interpolation and Boltzmann transport, 3 runs (6 atoms, 5 bands): from 9 s (72 irreducible k-points) to 13 s (396 irreducible k-points) on 4 vCPUs (AMD EPYC), summing to 31 s.", "Together these used 7.4 vCPU-minutes."]}}